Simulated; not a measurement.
{"formula": "Cu2V2O7", "space_group": "Fdd2", "property": "band gap and magnetic moments under pressure", "method": {"name": "r²SCAN, from cells of slightly less and more volume with the shape and atoms relaxed, at 0 K", "program": "dft", "known_error": "In our tests of r²SCAN on nine mostly stiff crystals without moments, the gap's dE/d ln V was on average 1.0 eV from the measured one and its dE/dP 7 meV per GPa, though a soft crystal's error per GPa can be many times that, and those tests say nothing of a magnet's slopes."}, "notes": ["The remaining notes are on the crystal's structure and ground state.", "A real form can lie above another if it is made at high pressure or temperature. DFT can also misrank two forms, as r²SCAN puts rutile above anatase, and hcp Co above bcc.", "r²SCAN can choose the wrong magnetic order, or give one to a crystal that really has none."], "caution": "Some of these results are doubtful; see the notes after them.", "structure": {"cell": {"a": 8.592, "b": 20.521, "c": 6.371}, "sites": [["Cu", "16b", 0.1185, 0.0851, 0], ["V", "16b", 0.0957, 0.3002, 0.7309], ["O", "8a", 0, 0, 0.3986], ["O", "16b", 0.0563, 0.248, 0.2714], ["O", "16b", 0.0586, 0.3563, 0.5279], ["O", "16b", 0.0988, 0.0883, 0.7035]], "relaxed_in": "r²SCAN", "starting_structure": "a measured one from the Crystallography Open Database"}, "values": {"gap_slope_with_pressure_meV_per_GPa": -11.8, "gap_slope_with_log_volume_eV": 0.8, "least_direct_gap_slope_with_log_volume_eV": 0.71, "log_moment_slope_with_log_volume": 0.25, "hydrostatic_bulk_modulus_GPa": 67.7}, "measured": ["Measured on Cu2V2O7 (phase not stated): bulk modulus 64 GPa."], "ground_state": {"method": "r²SCAN", "program": "dft", "energy_above_hull_meV_per_atom": 8, "band_gap_eV": 1.38, "magnetic_order": "antiferromagnetic"}, "notes_on_the_results": {"notes": ["With 2% less and more volume (steps of 0.02 in ln V), and the shape and atoms relaxed, in the same magnetic order, the pressure changes by +1.36 and −1.35 GPa, which is a bulk modulus of 67.7 GPa. Each 1% of volume changes a by 1.00%, b by 0.08% and c by −0.08%.", "The r²SCAN gap changes by −15 meV when squeezed and by +17 meV when stretched, so dE/d ln V is 0.80 eV and dE/dP is −11.8 meV per GPa.", "The least direct gap changes by −15 meV when squeezed and by +13 meV when stretched, so its dE/d ln V is 0.71 eV and its dE/dP is −10.5 meV per GPa.", "The integral of the spin density's size, which is 0.17 μB per atom, changes by −0.51% when squeezed and by +0.50% when stretched, so d ln m/d ln V is 0.25.", "A slope of under 1 eV in the volume is within the method's error, so even its sign is unsure.", "The remaining notes are on the crystal's structure and ground state.", "The crystal lies 8 meV per atom above another structure of this formula, a measured one (COD 9009357) in space group C2/c.", "Without a U, the gap in r²SCAN of a compound with moments on an open d shell can be several times too narrow."]}, "run_times": {"this_property": ["r²SCAN relaxation in a fixed cell, 6 runs (22 atoms, 147 k-points, spin-polarised): from 2.1 min (3 steps) to 5.1 min (7 steps) on 16 vCPUs, summing to 23 min.", "r²SCAN single point with band energies, 3 runs (22 atoms, 147 k-points, bands at 32 k-points, spin-polarised): 74 to 83 s each on 16 vCPUs (AMD EPYC), summing to 3.9 min.", "Together these used 7.2 vCPU-hours."]}}